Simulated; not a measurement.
{"formula": "Ca2Pt3CuGa4", "space_group": "P-4m2", "property": "plasma frequency and Fermi velocity", "method": {"name": "r²SCAN", "program": "The DFT code and BoltzTraP2 26.3.1", "known_error": "In our tests on 28 metals, its plasma frequencies missed the measured ones by 13% in the median and were mostly too high, most of all in the magnets Fe and FeSn, at 1.7 and 2.6 times the measured."}, "notes": ["BoltzTraP2 interpolated the bands from 720 irreducible k-points. The sums over the Fermi surface are at 300 K, without spin–orbit coupling. The plasma frequency is Drude's, unscreened. All electrons are taken to have one mean free path λ, which isn't calculated. Correlations that make electrons heavier are left out."], "values": {"plasma_frequency_eV": 4.88, "rms_fermi_velocity_1e5_m_per_s": 6.09, "resistivity_times_mean_free_path_1e-16_ohm_m2": 13.2, "lowest_plasma_frequency_eV": 3.74, "highest_plasma_frequency_eV": 5.36, "resistivity_times_mean_free_path_along_best_axis_1e-16_ohm_m2": 10.6, "resistivity_times_mean_free_path_along_worst_axis_1e-16_ohm_m2": 25.3}, "structure": {"cell": {"a": 4.218, "c": 10.414}, "sites": [["Ca", "2g", 0, 0.5, 0.2469], ["Pt", "1a", 0, 0, 0], ["Pt", "2g", 0, 0.5, 0.6357], ["Cu", "1b", 0.5, 0.5, 0], ["Ga", "1c", 0.5, 0.5, 0.5], ["Ga", "1d", 0, 0, 0.5], ["Ga", "2g", 0, 0.5, 0.874]], "relaxed_in": "r²SCAN", "starting_structure": "a calculated one from the Alexandria database"}, "ground_state": {"method": "r²SCAN", "program": "dft", "energy_above_hull_meV_per_atom": 13, "magnetic_order": "none"}, "notes_on_the_results": {"notes": ["The plasma frequency is 5.36 eV in the ab plane and 3.74 along c, with a root mean square of 4.88. On their own k-mesh, these sums have 0.45 states per eV and atom at the Fermi level.", "The resistivity times λ is 10.6 × 10⁻¹⁶ Ω m² in the ab plane and 25.3 along c, with a harmonic mean of 13.2."]}, "run_times": {"this_property": ["r²SCAN single point with band energies (10 atoms, 256 k-points, bands at 50 k-points): 28 s on 4 vCPUs (AMD EPYC).", "r²SCAN single point with band energies, 6 runs (10 atoms, 256 k-points): from 17 s (bands at 126 k-points) to 43 s (bands at 320 k-points) on 16 vCPUs (AMD EPYC), summing to 2.9 min.", "BoltzTraP2, band interpolation and Boltzmann transport, 4 runs (10 atoms, 10 bands): from 6 s (50 irreducible k-points) to 8 s (720 irreducible k-points) on 4 vCPUs (AMD EPYC), summing to 26 s.", "Together these used 50 vCPU-minutes."]}}